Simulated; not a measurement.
{"formula": "Cu6AuGe2", "space_group": "Immm", "property": "orbital make-up of the electronic states", "method": {"name": "r²SCAN, with Löwdin's projections of the states", "program": "our DFT code", "known_error": "In our tests on 61 crystals, our DFT code and VASP agreed within 0.05 eV on a centre and 1 point on a share nine times in ten, but another choice of orbitals often changes a share by 10 to 60% of itself, and typically moves a centre by 0.1 eV, or by 0.3 for an early metal's d and 0.7 for a metal's p."}, "notes": ["Our DFT code projects the states on free atoms' orbitals, made orthogonal by Löwdin's method, and our own script averages over energy, so counts and shares are approximate.", "A shell's centre is the mean energy of the middle 80% of its filled states, over all its element's atoms, and its marks are the means around their 10% and 90% points. Its count includes its share of the bonds, so a formally empty shell has one too.", "Energies are from the Fermi level, and states are counted down to −12 eV, or −17 for Ge 4s and Ge 4p. A shell may have gaps between its marks, so its centre is a mean and needn't be a level. Weight in a distant band can pull a mark far out, and the centre too.", "Densities of states are of both spins, and are converged to about 5%, except beside narrow peaks and in dips. Those at the Fermi level are averaged over about 0.1 eV, so beside a steep edge they take in its tail.", "The rest of the states lies in shells that aren't named, such as most elements' outer s, or in no orbital, as between the atoms. Most metals' empty p shells aren't projected on, so their neighbours' counts and shares take in part of that weight.", "These states are calculated without spin–orbit coupling, which would split Au 5d."], "values": {"filled_shells": {"Cu 3d": {"electrons_per_atom": 9.8, "centre_eV": -3.13, "lower_mark_eV": -4.6, "upper_mark_eV": -2.0}, "Au 5d": {"electrons_per_atom": 9.7, "centre_eV": -4.81, "lower_mark_eV": -6.4, "upper_mark_eV": -2.4}, "Ge 4s": {"electrons_per_atom": 1.6, "centre_eV": -8.86, "lower_mark_eV": -11.9, "upper_mark_eV": -1.8}, "Ge 4p": {"electrons_per_atom": 3.2, "centre_eV": -4.29, "lower_mark_eV": -8.2, "upper_mark_eV": -0.7}}, "states_at_the_fermi_level_per_eV_per_atom": 0.25, "mean_states_per_eV_per_atom_in_ranges_from_the_fermi_level": {"−1.5 to 0 eV": 0.39, "−0.3 to 0 eV": 0.27, "0 to 0.3 eV": 0.25, "0 to 1.5 eV": 0.22}, "shares_at_the_fermi_level_percent": {"Ge 4p": 30, "Cu 3d": 25, "Ge 4s": 6, "Au 5d": 3, "the rest": 36}, "states_at_the_fermi_level_per_eV_per_atom_of_its_element": {"Cu 3d": 0.09, "Au 5d": 0.071, "Ge 4s": 0.071, "Ge 4p": 0.33}}, "structure": {"cell": {"a": 2.755, "b": 7.054, "c": 12.4}, "sites": [["Cu", "4g", 0, 0.3298, 0], ["Cu", "8l", 0, 0.1751, 0.174], ["Au", "2b", 0, 0.5, 0.5], ["Ge", "4i", 0, 0, 0.3475]], "relaxed_in": "r²SCAN", "starting_structure": "a calculated one from the Alexandria database"}, "ground_state": {"method": "r²SCAN", "program": "our DFT code", "energy_above_hull_meV_per_atom": 116, "magnetic_order": "none"}, "notes_on_the_results": {"notes": ["Within 1.5 eV of the Fermi level the density of states, per eV and atom and averaged over about 0.1 eV, is highest (0.49) at the lower end of that range. Within 1.5 eV of the Fermi level it is lowest (0.18) at the upper end of that range."]}, "run_times": {"this_property": ["Our DFT code, r²SCAN single point with density of states (9 atoms, 13×13×13 k-mesh, 24×24×24 k-mesh for the density of states): 2.3 min on 16 vCPUs (Intel Xeon)."]}}